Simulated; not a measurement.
{"formula": "BiSbTe2S", "space_group": "R3m", "property": "Seebeck coefficient against doping and temperature", "of": {"carriers": "holes"}, "method": {"name": "Boltzmann equation at a constant relaxation time, on r²SCAN's bands with spin–orbit coupling and without rVV10", "program": "The DFT code and BoltzTraP2 26.3.1", "known_error": "In our tests on six undoped semimetals at 300 K, it had the wrong sign in four, and missed the measured coefficients by 9 to 177 μV/K. In later tests with the DFT code on ScAs and WSi₂, whose bands overlap by over 1 eV, it had the right signs, and missed their small coefficients by up to 7 μV/K. In our tests on 18 doped crystals with gaps under 1 eV in r²SCAN, it missed 76 measured coefficients by 24 μV/K in the median, and nine in ten by under 100. Our checks add no k-points between the lines that a note describes, so a value can occasionally be off by several times what they show, above all where many bands cross near an edge, as in a supercell."}, "notes": ["The undoped values hang on the gap, and the coefficient above all on the assumption that electrons and holes have the same relaxation time.", "Each mass is that of one parabolic band with as many holes and the same conductivity or Seebeck coefficient. Those are of the holes alone, and count the undoped crystal's own among them.", "The values without an axis are for grains of all orientations side by side.", "While one sign of carrier conducts, the coefficient depends on how the relaxation time changes with energy, and not on its length. The second set of values has scattering in proportion to the density of states, which in doped crystals missed measurements by more, nearly always falling short, and sometimes had the wrong sign.", "The highest power factor is sought among the dopings of 10¹⁷ to 10²¹ per cm³ that give the coefficient the carriers' own sign, and leave the Fermi level within 0.5 eV of the gap.", "Doping only moves the Fermi level in the static crystal's bands, which is crude at 10²¹ per cm³. Phonon drag and polarons are left out, and whether the crystal can be so doped or so heated isn't calculated.", "The remaining notes are on the crystal's structure and ground state.", "The ground state's two gaps alone don't show whether spin–orbit coupling has inverted the bands.", "Without spin–orbit coupling, the gap in r²SCAN+rVV10 of a compound of Pb, Bi or Po can be far wider than the real one, as it is in PbTe and Bi₂Te₃.", "With spin–orbit coupling a gap in r²SCAN+rVV10 is usually too narrow, unless the bands are inverted, so it needn't be nearer the real one than the gap without."], "caution": "Some of these results are doubtful; see the notes after them.", "values": {"net_doping_per_cm3": [1e+18, 1e+19, 1e+20, 1e+21], "seebeck_coefficient_microvolt_per_K": {"300 K": [null, 163, 128, 46], "600 K": [16, 250, 213, 93], "900 K": [0, 90, 259, 132]}, "seebeck_coefficient_with_scattering_by_density_of_states_microvolt_per_K": {"300 K": [null, 8, 4, 4], "600 K": [null, -13, 13, 15], "900 K": [-71, -69, -8, 21]}, "seebeck_coefficient_by_axis_microvolt_per_K": {"a": {"300 K": [null, 165, 125, 46], "600 K": [-20, 233, 210, 93], "900 K": [-35, 52, 253, 132]}, "c": {"300 K": [210, 155, 138, 43], "600 K": [224, 310, 221, 91], "900 K": [242, 294, 278, 132]}}, "conductivity_over_relaxation_time_1e18_per_ohm_m_s": {"300 K": [null, 1.1, 8.5, 59], "600 K": [0.72, 1.1, 7.5, 54], "900 K": [2.3, 2.3, 6.6, 49]}, "conductivity_over_relaxation_time_by_axis_1e18_per_ohm_m_s": {"a": {"300 K": [null, 1.3, 9.9, 65], "600 K": [0.92, 1.3, 8.6, 61], "900 K": [3.0, 2.9, 7.6, 55]}, "c": {"300 K": [0.13, 0.78, 5.8, 45], "600 K": [0.32, 0.71, 5.4, 41], "900 K": [0.86, 1.1, 4.7, 37]}}, "undoped_seebeck_coefficient_microvolt_per_K": {"300 K": -53, "600 K": -29, "900 K": -10}, "undoped_seebeck_coefficient_with_scattering_by_density_of_states_microvolt_per_K": {"300 K": null, "600 K": null, "900 K": -71}, "undoped_seebeck_coefficient_by_axis_microvolt_per_K": {"a": {"300 K": null, "600 K": -62, "900 K": -44}, "c": {"300 K": null, "600 K": 190, "900 K": 234}}, "undoped_conductivity_over_relaxation_time_1e18_per_ohm_m_s": {"300 K": null, "600 K": 0.74, "900 K": 2.3}, "undoped_conductivity_over_relaxation_time_by_axis_1e18_per_ohm_m_s": {"a": {"300 K": null, "600 K": 0.97, "900 K": 3.0}, "c": {"300 K": null, "600 K": 0.3, "900 K": 0.85}}, "undoped_carriers_of_each_sign_per_cm3": {"300 K": 2.6e+17, "600 K": 2.8e+18, "900 K": 1.2e+19}, "fermi_level_below_the_valence_band_top_eV": {"300 K": [0.0, 0.08, 0.19, 0.36], "600 K": [-0.06, 0.01, 0.14, 0.35], "900 K": [-0.1, -0.07, 0.08, 0.31]}, "conductivity_mass_in_electron_masses": {"300 K": [null, 0.25, 0.33, 0.48], "600 K": [0.31, 0.32, 0.37, 0.52], "900 K": [0.41, 0.42, 0.44, 0.58]}, "seebeck_mass_in_electron_masses": {"300 K": [null, 0.32, 1.1, 1.5], "600 K": [0.65, 0.74, 1.2, 1.6], "900 K": [1.2, 1.2, 1.3, 1.7]}, "highest_power_factor_over_relaxation_time_1e10_W_per_m_K2_s": {"300 K": null, "600 K": 49, "900 K": 85}, "doping_at_that_power_factor_per_cm3": {"300 K": null, "600 K": 5e+20, "900 K": 9e+20}, "seebeck_coefficient_at_that_power_factor_microvolt_per_K": {"300 K": null, "600 K": 125, "900 K": 138}, "with_a_coefficient_of_at_least_100_microvolt_per_K": {"highest_power_factor_over_relaxation_time_1e10_W_per_m_K2_s": {"300 K": null}, "doping_at_that_power_factor_per_cm3": {"300 K": null}, "seebeck_coefficient_at_that_power_factor_microvolt_per_K": {"300 K": null}}, "gap_of_these_bands_eV": 0.08}, "structure": {"cell": {"a": 4.206, "c": 30.29}, "sites": [["Bi", "3a", 0, 0, 0], ["Sb", "3a", 0, 0, 0.2211], ["Te", "3a", 0, 0, 0.3928], ["Te", "3a", 0, 0, 0.8311], ["S", "3a", 0, 0, 0.6092]], "relaxed_in": "r²SCAN+rVV10", "starting_structure": "a calculated one, made by putting other elements into a structure from the Materials Project or the Crystallography Open Database and relaxing it with the learned potential PET-OMat"}, "ground_state": {"method": "r²SCAN+rVV10", "program": "dft", "energy_above_hull_meV_per_atom": 5, "magnetic_order": "none"}, "notes_on_the_results": {"notes": ["The undoped crystal's own electrons and holes change the coefficient by 10 μV/K or more up to 10¹⁸ per cm³ at 300 K, up to 10¹⁹ at 600 K and up to 10²⁰ at 900 K, and the second set's often at heavier doping and lower temperature too. Those values hang on the gap, and on giving electrons and holes the same relaxation time. r²SCAN usually makes a gap too narrow. HSE06 gives these bands a gap of 0.05 eV.", "The bands have a gap of 0.08 eV, against a gap of 0.48 eV without spin–orbit coupling. A narrow gap or an overlap can change much with the method, and these results with it.", "Within 0.3 eV of their top, the valence bands have maxima at a point near k = (0, 0.01, 0.05) (one valley, in one spin–orbit branch) and at a point near k = (0, 0.19, 1.48) (6 valleys, in one spin–orbit branch, 0.24 eV lower). Here k is in the reciprocal axes of the conventional cell. Valleys with a barrier of under 15 meV between them count as one. Where the coupling parts the spins, a valley that is named for a point may lie beside it. Where two bands cross, the interpolation can make the crossing look like a valley.", "The sums count the calculated bands' states within 1.2 eV of the band edges, with BoltzTraP2's limit on the Fermi function's argument (fd._FD_XMAX) set to 60. For the second set, our script finds the mean squared velocity at each energy in bins of 0.005 meV, on up to eight randomly shifted k-meshes.", "BoltzTraP2 interpolated the bands from 1,216 k-points that symmetry leaves distinct, and misses further points near the edges by about 3 meV. The crystal's lattice planes lie up to 10.1 Å apart, so each k-point near a band edge was put on a line of 16 across the zone, at right angles to those planes. As a check, the sums were repeated with lines of half as many, and with a Fourier series that is smoother from one line to the next, and on a coarser mesh of the interpolated bands, each time with other random shifts. That changes the given tables of Seebeck coefficients and conductivities by 5% or less, with a coefficient's size taken as at least 86 μV/K and at most 500. Any that it changes by over 5%, or doesn't give, is null, as is an axis's coefficient wherever its conductivity is. So is any mass or power factor that rests on one, or itself changes by over 10%, or whose best doping isn't settled.", "The remaining notes are on the crystal's structure and ground state.", "The crystal's relaxation moved far from the starting structure."]}, "run_times": {"this_property": ["r²SCAN single point, 2 runs (5 atoms): 8 s (100 k-points) and 14 s (338 k-points) on 4 vCPUs (AMD EPYC).", "r²SCAN single point with band energies, 2 runs (5 atoms, 169 k-points): 10 s (bands at 3 k-points) and 16 s (bands at 88 k-points) on 4 vCPUs (AMD EPYC).", "r²SCAN+SOC single point with band energies, 4 runs (5 atoms, 121 k-points): from 11 s (bands at 42 k-points) to 22 s (bands at 146 k-points) on 16 vCPUs (AMD EPYC), summing to 58 s.", "r²SCAN+SOC single point with band energies, 4 runs (5 atoms, 121 k-points, bands at 238 k-points): 3.8 to 5.0 min each on 4 vCPUs (Intel Xeon), summing to 17 min.", "BoltzTraP2, band interpolation and Boltzmann transport, 4 runs (5 atoms, 10 bands): from 47 s to 1.9 min (both of those: 1,216 irreducible k-points) on 4 vCPUs (AMD EPYC), summing to 5.0 min.", "BoltzTraP2, band interpolation and search for valleys (5 atoms, 10 bands, 270 irreducible k-points): 15 s on 4 vCPUs (Intel Xeon).", "Together these used 1.8 vCPU-hours."]}}